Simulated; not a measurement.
{"material": "amorphous SiO₂/largely crystalline HfO₂ with an oxide layer of Ge, at 3.6×10¹⁴ cations/cm²", "family": "thinner and thicker dipole layers between amorphous silica and largely crystalline hafnia", "design": {"dopant": "Ge", "codopant": null, "share": 50, "cations": 4}, "added_cations_1e14_per_cm2": {"Ge": 3.63}, "method": "Learned potentials made this structure. NEP89 quenched the two films, and PET-MAD relaxed them, and then, with every mass set to 25 u, melted the middle of the stack at 5000 K, held it at 3200 K for 4.5 ps, cooled it to 1400 K in 9 ps and then to 100 K, and relaxed it. r²SCAN at 500 eV (PAW, Γ point, dipole correction) then relaxed it for up to 12 steps, towards 0.12 eV/Å. Atoms tagged 0 stayed where the potentials put them, and those tagged 2 moved as one body. The undoped stacks' and crystalline oxides' values were calculated beforehand in the DFT code, with the same PAW files. A threshold shift is the vacuum step of a blank, which is the same stack with a layer of HfO₂, less this stack's. The blank's layer has as many cations as this one. What HSE06 adds to the blank is taken from a blank with eight. No cell was tested for whether bonds still join the silica to the hafnia.", "check_against_measurements": "At this dose the method failed its check. With La, Al and Y, mean shifts from the blank were 0.165 V off, where predicting no shift gives 0.166, though the three came out in the measured order. From the stack with no layer, which wasn't the check's zero, they were 0.05 V off. The measured values were interpolated or scaled from other doses, and the other elements and quantities are unchecked at this one. No measured shift was compared for Ge.", "limits": "There is no silicon channel, gate metal or fixed charge, and the layer was put at the interface by hand. The potentials have no explicit long-range electrostatics. PET-MAD's energies favour large dipoles more than r²SCAN's do, so it probably exaggerates differences between layers. The slab's free faces can set its gap. The melt's height is fixed by an assumed volume for each oxide, which the added thickness mostly repeats.", "note": "This is one small glass. Its step scatters from glass to glass by 0.6 to 1.2 V, depending on the layer, so only the mean of many is a prediction. A state's shares are as the DFT code divides it among the atoms, and another division would give other shares.", "zero_of_the_shifts": "The blank only adds HfO₂ to HfO₂, which should shift nothing, yet its vacuum step lies 0.21 ± 0.05 V from that of the stack with no layer, for an unknown cause. So the zero of these shifts is unsure by about that much, and those from the blank were mostly more negative than the measured ones.", "threshold_shift_of_all_cells_V": {"mean": 0.013, "standard_error": 0.075, "cells": 125, "mean_from_the_stack_with_no_layer": 0.232}, "r2SCAN": {"vacuum_step_hafnia_less_silica_eV": -1.333, "slab_gap_eV": 4.29, "highest_filled_state_shares": {"O": 0.94, "Si": 0.0, "Hf": 0.04, "Ge": 0.01}, "lowest_empty_state_shares": {"O": 0.4, "Si": 0.0, "Hf": 0.59, "Ge": 0.01}, "threshold_shift_V": 0.819, "largest_force_left_eV_per_angstrom": 0.104, "dopants": {"Ge": {"effective_coordination_number": 3.96, "oxygen_bond_angstrom": 1.736, "share_of_its_oxygens_on_Si": 0.43, "share_of_its_oxygens_on_Hf": 0.5}}, "Si_O_Si_bridges": 44, "oxygens_on_one_Si": 8, "O_O_bonds": 0}, "structure_from_the_learned_potentials": {"cell_angstrom": [10.5, 10.5, 28.0], "elements": "O O O Si O O Si O O Si Si Si O O Si Si O Si O Si O Si Si Si O O Si O Si O O O Si Si O O Si O O Si O O Si O O O O O O O O O O Si O Si Si O O Si O O O O O O O O Si O O O O Hf Hf O O O O O O O O Hf Hf O O Hf O O O Hf O O O O Hf Hf O O O O Hf O Hf O O O Hf O Hf Hf O O O O O Hf Hf Hf O O O Hf Hf O O Hf O Hf O O O Hf O Hf O O O O Hf O Hf O O O O Ge O Ge O Ge O O O Ge", "tags": "011011110011110001000010000011011101011110111101000011001110011110001010212112212221211212111111112222111222212212111221122122111222221121122211111111111111", "positions_angstrom": [[9.99, 1.163, 5.453], [7.311, 3.268, 12.943], [4.632, 1.295, 16.808], [6.334, 0.602, 7.243], [10.23, 8.13, 9.418], [7.29, 7.784, 12.101], [8.142, 3.011, 11.602], [0.679, 10.25, 10.383], [8.33, 4.993, 7.945], [7.31, 4.896, 9.209], [1.284, 2.65, 8.792], [4.758, 9.002, 9.982], [5.818, 10.078, 10.665], [0.542, 2.866, 10.178], [10.016, 8.405, 7.834], [2.273, 7.023, 7.063], [2.165, 5.665, 6.165], [6.368, 6.876, 11.172], [5.89, 4.426, 8.529], [10.462, 2.546, 6.242], [2.137, 4.033, 8.234], [7.879, 7.685, 6.02], [4.367, 5.003, 12.131], [8.198, 4.75, 6.329], [9.816, 9.944, 7.333], [5.176, 10.099, 6.691], [4.969, 8.501, 6.913], [7.59, 0.715, 6.224], [6.068, 3.625, 13.889], [5.883, 5.542, 11.921], [8.616, 7.689, 7.457], [3.557, 5.973, 13.132], [0.604, 3.842, 11.443], [10.0, 9.191, 10.624], [2.608, 6.528, 8.588], [7.823, 3.938, 10.343], [9.007, 10.452, 6.008], [10.287, 0.684, 17.326], [3.585, 5.018, 10.692], [7.25, 0.19, 10.203], [2.163, 0.97, 11.99], [3.49, 7.952, 6.468], [2.636, 7.259, 12.77], [7.129, 6.39, 9.832], [8.52, 9.759, 10.426], [4.718, 3.638, 12.942], [8.546, 9.016, 5.256], [9.637, 3.496, 12.071], [6.987, 0.029, 8.608], [0.841, 7.789, 7.112], [8.214, 6.169, 5.486], [1.482, 3.083, 5.881], [4.999, 7.701, 10.915], [2.015, 1.958, 13.302], [6.249, 7.796, 6.175], [5.566, 3.624, 7.13], [2.376, 6.029, 10.169], [3.429, 8.538, 13.423], [2.314, 1.441, 9.208], [2.477, 4.132, 6.649], [10.492, 2.224, 7.825], [7.679, 1.547, 11.002], [3.331, 9.77, 10.15], [1.239, 7.05, 13.473], [2.401, 7.346, 11.159], [5.664, 2.043, 7.443], [4.088, 3.887, 6.502], [4.992, 8.235, 8.502], [2.162, 0.374, 10.465], [6.736, 4.058, 6.082], [1.004, 5.268, 10.735], [9.41, 3.754, 5.899], [3.555, 0.396, 20.73], [1.112, 9.254, 17.219], [2.143, 5.653, 21.215], [7.587, 9.113, 19.139], [2.287, 9.362, 19.07], [8.764, 2.154, 22.695], [8.766, 9.15, 22.696], [2.602, 5.431, 19.071], [1.028, 0.404, 20.93], [6.279, 3.905, 20.93], [0.706, 9.154, 22.742], [6.308, 5.65, 16.66], [10.06, 0.403, 22.322], [0.156, 8.544, 15.627], [4.773, 9.251, 18.364], [2.144, 9.153, 21.216], [6.009, 2.319, 14.944], [8.765, 5.655, 22.697], [8.027, 9.309, 14.322], [8.832, 4.08, 18.615], [7.895, 2.138, 18.962], [5.628, 7.606, 15.377], [7.489, 5.679, 19.061], [5.104, 2.062, 19.016], [3.548, 7.641, 18.473], [6.368, 2.306, 17.446], [8.807, 7.398, 20.738], [3.514, 9.151, 22.688], [8.808, 0.398, 20.739], [0.705, 2.154, 22.743], [8.765, 0.187, 18.556], [6.178, 4.927, 14.81], [8.673, 7.406, 18.665], [6.28, 0.406, 20.93], [3.554, 3.9, 20.732], [1.026, 3.903, 20.927], [4.807, 7.403, 22.317], [7.651, 3.961, 17.02], [7.395, 9.154, 21.223], [2.142, 2.154, 21.215], [5.238, 10.014, 14.916], [5.953, 2.153, 22.744], [7.697, 7.39, 16.856], [5.212, 3.975, 17.319], [2.426, 2.132, 19.08], [4.807, 0.402, 22.316], [10.06, 3.902, 22.321], [1.137, 2.067, 16.623], [0.494, 5.603, 15.724], [1.029, 7.402, 20.929], [6.28, 7.405, 20.932], [3.681, 3.683, 18.619], [4.807, 3.903, 22.316], [5.954, 5.653, 22.744], [4.854, 6.429, 17.715], [1.145, 5.312, 17.544], [1.034, 1.879, 14.611], [7.394, 2.154, 21.222], [3.512, 2.151, 22.686], [3.514, 5.654, 22.687], [0.707, 5.652, 22.742], [10.059, 7.402, 22.321], [2.298, 0.459, 16.961], [6.998, 9.078, 15.927], [3.556, 7.399, 20.731], [3.448, 1.633, 14.018], [7.354, 0.317, 17.016], [8.804, 3.902, 20.739], [7.394, 5.654, 21.224], [5.954, 9.155, 22.743], [3.722, 0.414, 18.571], [1.617, 7.287, 17.729], [9.978, 8.652, 12.153], [2.416, 3.714, 16.97], [9.989, 5.807, 18.61], [0.155, 7.008, 14.811], [9.086, 6.766, 14.052], [4.167, 8.511, 15.004], [3.089, 8.492, 16.324], [8.608, 8.158, 13.132], [9.981, 8.947, 18.441], [1.708, 3.41, 12.576], [10.471, 3.449, 17.677], [4.668, 1.179, 15.088]]}, "structure_after_r2SCAN": {"cell_angstrom": [10.5, 10.5, 28.0], "elements": "O O O Si O O Si O O Si Si Si O O Si Si O Si O Si O Si Si Si O O Si O Si O O O Si Si O O Si O O Si O O Si O O O O O O O O O O Si O Si Si O O Si O O O O O O O O Si O O O O Hf Hf O O O O O O O O Hf Hf O O Hf O O O Hf O O O O Hf Hf O O O O Hf O Hf O O O Hf O Hf Hf O O O O O Hf Hf Hf O O O Hf Hf O O Hf O Hf O O O Hf O Hf O O O O Hf O Hf O O O O Ge O Ge O Ge O O O Ge", "tags": "011011110011110001000010000011011101011110111101000011001110011110001010212112212221211212111111112222111222212212111221122122111222221121122211111111111111", "positions_angstrom": [[9.99, 1.163, 5.453], [7.348, 3.163, 12.898], [4.582, 0.951, 16.579], [6.334, 0.602, 7.243], [10.236, 8.111, 9.411], [7.214, 7.82, 12.04], [8.155, 2.956, 11.545], [0.664, 10.234, 10.397], [8.33, 4.993, 7.945], [7.31, 4.896, 9.209], [1.309, 2.61, 8.767], [4.744, 8.957, 9.979], [5.804, 10.033, 10.656], [0.606, 2.742, 10.181], [10.016, 8.405, 7.834], [2.273, 7.023, 7.063], [2.165, 5.665, 6.165], [6.34, 6.843, 11.137], [5.89, 4.426, 8.529], [10.462, 2.546, 6.242], [2.137, 4.033, 8.234], [7.879, 7.685, 6.02], [4.4, 4.887, 12.015], [8.198, 4.75, 6.329], [9.816, 9.944, 7.333], [5.176, 10.099, 6.691], [4.969, 8.501, 6.913], [7.59, 0.715, 6.224], [6.019, 3.392, 13.748], [5.901, 5.465, 11.834], [8.616, 7.689, 7.457], [3.607, 5.856, 13.035], [0.603, 3.778, 11.399], [10.0, 9.152, 10.628], [2.608, 6.528, 8.588], [7.83, 3.907, 10.307], [9.007, 10.452, 6.008], [10.243, 0.305, 17.082], [3.578, 4.917, 10.6], [7.244, 0.134, 10.2], [2.277, 0.927, 11.897], [3.49, 7.952, 6.468], [2.509, 7.001, 12.673], [7.14, 6.395, 9.807], [8.512, 9.702, 10.429], [4.74, 3.457, 12.71], [8.546, 9.016, 5.256], [9.641, 3.439, 12.008], [6.987, 0.029, 8.608], [0.841, 7.789, 7.112], [8.214, 6.169, 5.486], [1.482, 3.083, 5.881], [4.953, 7.643, 10.896], [1.949, 1.867, 13.199], [6.249, 7.796, 6.175], [5.566, 3.624, 7.13], [2.361, 5.923, 10.096], [3.066, 8.362, 13.368], [2.324, 1.365, 9.103], [2.477, 4.132, 6.649], [10.492, 2.224, 7.825], [7.688, 1.502, 10.949], [3.307, 9.699, 10.087], [1.137, 6.442, 13.241], [2.351, 7.224, 11.082], [5.664, 2.043, 7.443], [4.088, 3.887, 6.502], [4.992, 8.235, 8.502], [2.166, 0.321, 10.386], [6.736, 4.058, 6.082], [0.982, 5.163, 10.618], [9.41, 3.754, 5.899], [3.469, 0.006, 20.443], [1.047, 8.891, 16.908], [2.056, 5.263, 20.928], [7.527, 8.725, 18.85], [2.213, 8.99, 18.776], [8.677, 1.764, 22.408], [8.679, 8.76, 22.409], [2.517, 5.056, 18.802], [0.941, 0.013, 20.643], [6.192, 3.514, 20.643], [0.619, 8.764, 22.455], [6.284, 5.262, 16.558], [9.973, 0.012, 22.035], [0.177, 8.16, 15.284], [4.728, 8.881, 18.057], [2.057, 8.763, 20.928], [5.96, 2.025, 14.712], [8.678, 5.264, 22.41], [7.991, 9.071, 14.348], [8.78, 3.683, 18.351], [7.837, 1.761, 18.73], [5.495, 7.366, 15.118], [7.395, 5.292, 18.738], [5.016, 1.673, 18.798], [3.447, 7.268, 18.186], [6.309, 1.927, 17.239], [8.72, 7.007, 20.45], [3.427, 8.761, 22.401], [8.721, 0.008, 20.452], [0.618, 1.764, 22.456], [8.708, -0.187, 18.292], [6.056, 4.667, 14.696], [8.631, 7.025, 18.384], [6.193, 0.015, 20.642], [3.467, 3.51, 20.445], [0.939, 3.513, 20.64], [4.72, 7.013, 22.03], [7.605, 3.538, 16.767], [7.309, 8.764, 20.936], [2.055, 1.764, 20.928], [5.088, 9.766, 14.609], [5.866, 1.763, 22.456], [7.611, 7.025, 16.61], [5.161, 3.608, 17.141], [2.32, 1.739, 18.766], [4.72, 0.012, 22.028], [9.973, 3.512, 22.034], [1.086, 1.703, 16.396], [0.212, 5.204, 15.529], [0.942, 7.012, 20.642], [6.194, 7.014, 20.645], [3.587, 3.302, 18.346], [4.72, 3.513, 22.029], [5.867, 5.263, 22.457], [4.782, 6.074, 17.491], [1.053, 4.937, 17.276], [0.855, 1.604, 14.381], [7.307, 1.764, 20.935], [3.425, 1.761, 22.398], [3.427, 5.264, 22.4], [0.62, 5.262, 22.454], [9.972, 7.012, 22.034], [2.253, 0.089, 16.642], [6.818, 8.734, 15.832], [3.469, 7.009, 20.443], [3.31, 1.721, 14.088], [7.263, 0.001, 16.824], [8.718, 3.511, 20.452], [7.308, 5.264, 20.937], [5.867, 8.765, 22.456], [3.661, 0.031, 18.288], [1.513, 6.896, 17.436], [9.979, 8.57, 12.145], [2.348, 3.372, 16.691], [9.922, 5.415, 18.393], [0.026, 6.589, 14.551], [8.956, 6.5, 13.777], [4.043, 8.265, 14.8], [3.016, 8.147, 16.157], [8.572, 8.038, 13.067], [9.899, 8.557, 18.107], [1.686, 3.351, 12.542], [10.424, 3.057, 17.466], [4.589, 0.932, 14.855]]}, "run_times": ["melt and quench of 2 cells with the learned potential PET-MAD, 64 runs (156 atoms): 2,518 to 5,607 s each on 4 vCPUs (AMD EPYC, Intel Xeon).", "r²SCAN relaxation, 128 runs (156 atoms): 89 to 1,239 s each on 16 vCPUs (AMD EPYC, Intel Xeon).", "HSE06 single point, 3 runs (156 atoms): 444 to 1,556 s each on 16 vCPUs (AMD EPYC, Intel Xeon)."]}